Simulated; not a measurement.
{"formula": "VPdPt6", "space_group": "P4/mmm", "property": "electron–phonon coupling and superconductivity", "method": {"name": "An attempt at harmonic phonons and their coupling to the electrons by linear response in r²SCAN, without spin–orbit coupling, and then at the isotropic Eliashberg equations, with an assumed μ* of 0.13, the conventional value (arXiv:cond-mat/9604124), which we take at the phonons' root mean square energy", "program": "dft", "known_error": "In our tests on 39 superconductors it gave 0.3 to 5.5 times the measured transition temperature, and typically 1.3 times, on 20 its λ was typically 1.5 times the value inferred from experiment, and a few metals that hardly superconduct, or don't, got transitions of up to 12 K."}, "notes": ["Spin fluctuations are left out, and if they are strong here they would lower the transition, or remove it. Spin–orbit coupling is left out, which may matter with Pt.", "The remaining notes are on the crystal's structure and ground state.", "r²SCAN can give a metal moments that are too large, or that the real one lacks, and can choose the wrong order."], "caution": "Some of these results are doubtful; see the notes after them.", "values": {"electron_phonon_coupling_lambda": null, "superconducting_temperature_K": null}, "structure": {"cell": {"a": 3.9, "c": 7.844}, "sites": [["V", "1a", 0, 0, 0], ["Pd", "1b", 0, 0, 0.5], ["Pt", "1c", 0.5, 0.5, 0], ["Pt", "1d", 0.5, 0.5, 0.5], ["Pt", "4i", 0, 0.5, 0.2412]], "relaxed_in": "r²SCAN", "starting_structure": "a calculated one from the Alexandria database"}, "ground_state": {"method": "r²SCAN", "program": "dft", "energy_above_hull_meV_per_atom": 0, "magnetic_order": "antiferromagnetic"}, "notes_on_the_results": {"notes": ["No value is given. The ground state has moments, which a run in PBEsol didn't keep, and this calculation is of the crystal without them.", "The run's numbers follow all the same. They may be far off.", "The DFT code relaxed the crystal again in r²SCAN, where its volume is 0.3% smaller. Linear response gave its harmonic phonons and their coupling to the electrons, on a mesh that stands for a supercell 11 Å wide. The electrons' smearing of 0.4 eV, with which the phonons were calculated, can hide a weak charge-density wave. For the sums over the Fermi surface, the phonons and their coupling were interpolated onto a much denser mesh.", "Coupling: λ = 0.37, with 1.06 states per eV per atom at r²SCAN's Fermi level. The phonons that couple have a logarithmic mean of 13.0 meV and a root mean square of 15.3 meV, so λ⟨ω²⟩ = 87 meV². That product goes inversely as the mass of the atoms that move, so it weighs light atoms most, and compares the strength of scattering only between crystals of like masses. The highest phonon is 29.0 meV.", "Phonons under 13.4 meV give half of λ. By wavevector, the 46% of the zone that couples most strongly gives half. The three lowest of the 24 branches give 25%. By the atoms that move, V gives 0.03, Pd gives 0.03 and Pt gives 0.30.", "Transition: the isotropic Eliashberg equations give 0.13 K with an assumed repulsion of μ* = 0.13 at the phonons' root mean square energy, 0.36 K with 0.10 and none down to 0.1 K with 0.16. McMillan's formula gives 0.15 K, and Allen and Dynes's 0.15 K.", "The anisotropic equations, which let the gap vary over the Fermi surface as it can in a clean crystal, and follow the density of states away from the Fermi level, give 0.18 K. At a quarter of that temperature, the middle 90% of the states at the Fermi level have gaps of 0.018 to 0.035 meV, a spread of 68% of their mean. With a transition under 1 K, that spread is unsure, and isn't among the values.", "The coupling makes the electrons 1 + λ = 1.37 times as heavy, and with that their heat capacity over the temperature is γ = 27.30 mJ/(mol K²) per formula unit. The bands alone give a plasma energy of E = 4.9 eV and a Fermi speed of v = 0.36 × 10⁶ m/s, in the mean over directions. Without defects, the London penetration depth is then ħc√(1 + λ)/E = 47 nm. Mitrović's fit gives a superconducting gap of Δ = 0.0191 meV for the isotropic transition, and so a coherence length of ħv/(πΔ(1 + λ)) = 2870 nm.", "With an eighth of the points on the mesh for the Fermi surface, λ comes out within 1%, and the transition within 0.1 K. The full mesh's density of states is within 3% of the converged one. The phonons' own mesh wasn't refined. At q = (0, 0, 0.5), q = (0.5, 0, 0.5) and q = (0.5, 0.5, 0.5) in the reciprocal axes of the cell that is given, where a distortion would double the primitive cell, the phonons are merely interpolated, so an instability there could be missed."]}, "run_times": {"this_property": ["r²SCAN single point, 2 runs (8 atoms): 6 s (64 k-points) and 19 s (810 k-points) on 4 vCPUs (Intel Xeon).", "r²SCAN relaxation (8 atoms, 294 k-points, 5 steps): 16 s on 4 vCPUs (Intel Xeon).", "r²SCAN relaxation (8 atoms, 810 k-points, 4 steps): 10 s on 16 vCPUs (Intel Xeon).", "r²SCAN DFPT electron–phonon coupling with its ground state, Boltzmann resistivity and Eliashberg equations (8 atoms, 216 k-points, 8-point q-mesh, 4,096-point fine k- and q-mesh): 29 min on 60 vCPUs (Intel Xeon).", "Together these used 29 vCPU-hours."]}}